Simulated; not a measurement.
{"formula": "MgAg2Au9", "space_group": "P4/mmm", "property": "Mössbauer parameters", "of": {"nucleus": "197Au"}, "method": {"name": "r²SCAN", "program": "dft", "known_error": "Those of linear gold(I) were 11 to 38% too small, and those of square-planar gold(III) up to 1.9 mm/s off, most of all where the measured one is near zero."}, "notes": ["Spin–orbit coupling is left out, which can move the gradients at and beside Au. In our tests it moved some heavy elements' by next to nothing, and Bi's in Bi₂Se₃ by over half."], "caution": "Some of these results are doubtful; see the notes after them.", "values": {"sites": {"Au1": {"isomer_shift_mm_per_s": null, "quadrupole_splitting_mm_per_s": -1.06, "Vzz_1e21_V_per_m2": -10.0, "asymmetry": 0, "Vzz_axis": "along c"}, "Au2": {"isomer_shift_mm_per_s": null, "quadrupole_splitting_mm_per_s": -0.4, "Vzz_1e21_V_per_m2": -3.74, "asymmetry": 0.15, "Vzz_axis": "at right angles to c"}, "Au3": {"isomer_shift_mm_per_s": null, "quadrupole_splitting_mm_per_s": -0.35, "Vzz_1e21_V_per_m2": -3.28, "asymmetry": 0, "Vzz_axis": "along c"}, "Au4": {"isomer_shift_mm_per_s": null, "quadrupole_splitting_mm_per_s": -0.71, "Vzz_1e21_V_per_m2": -6.67, "asymmetry": 0.25, "Vzz_axis": "at right angles to c"}}}, "structure": {"cell": {"a": 4.118, "c": 12.286}, "sites": [["Mg", "1a", 0, 0, 0], ["Ag", "2g", 0, 0, 0.3337], ["Au", "1c", 0.5, 0.5, 0], ["Au", "2e", 0, 0.5, 0.5], ["Au", "2h", 0.5, 0.5, 0.3325], ["Au", "4i", 0, 0.5, 0.1641]], "relaxed_in": "r²SCAN", "starting_structure": "a calculated one from the Alexandria database"}, "ground_state": {"method": "r²SCAN", "program": "dft", "energy_above_hull_meV_per_atom": 1, "magnetic_order": "none"}, "notes_on_the_results": {"notes": ["The parameters are for atoms at rest. Velocities are for the γ ray of 77.3 keV. The splitting has the sign of eQVzz, for the ground level's tabulated quadrupole moment Q of +547 mb (Stone, IAEA, INDC(NDS)-0833, 2021). A site's number counts its element's sites in the structure's order.", "At Au1 the isomer shift comes out as +0.97 mm/s.", "At Au1, a coarser mesh of k-points changes the quadrupole splitting by 0.08 mm/s.", "At Au2 the isomer shift comes out as −0.17 mm/s.", "At Au2, a coarser mesh of k-points changes the quadrupole splitting by 0.06 mm/s.", "At Au3 the isomer shift comes out as −0.13 mm/s.", "At Au4 the isomer shift comes out as +0.58 mm/s.", "At Au4, a coarser mesh of k-points changes the quadrupole splitting by 0.07 mm/s.", "By Löwdin's projections in the DFT code, Au1's d orbitals hold 9.78 electrons, and dxy + dx²−y² − (dxz + dyz)/2 − dz² is +0.02, with z along the axis of Vzz; Au2's d orbitals hold 9.78 electrons, and dxy + dx²−y² − (dxz + dyz)/2 − dz² is +0.01, with z along the axis of Vzz; Au4's d orbitals hold 9.78 electrons, and dxy + dx²−y² − (dxz + dyz)/2 − dz² is +0.02, with z along the axis of Vzz. These counts move charge from anions to cations, so they compare only between sites with like neighbours, and to about 0.03 electron. A positive imbalance makes Vzz more positive, but uneven p orbitals, which aren't counted, often outweigh it.", "The isomer shift is against a source in Pt, from the density at the nucleus by a straight line that is fitted to the measured shifts of 12 sites. It misses those by nearly a fifth of their range, so the shift isn't given as a value."]}, "run_times": {"this_property": ["r²SCAN single point with electric field gradients (12 atoms, 968 k-points): 1.7 min on 4 vCPUs (Intel Xeon).", "r²SCAN single point with electric field gradients on a coarser k-mesh as a check (12 atoms, 432 k-points): 46 s on 4 vCPUs (Intel Xeon).", "r²SCAN single point (12 atoms, 432 k-points): 39 s on 4 vCPUs (AMD EPYC).", "Together these used 12 vCPU-minutes."]}}